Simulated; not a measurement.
{"material": "amorphous Al₇₂Ti₁₅Te₁₃ oxide", "nominal_atomic_percent": {"Al": 27.27, "O": 62.12, "Te": 4.92, "Ti": 5.68}, "how_its_cells_were_made": "The learned potential PET-MAD-S 1.6 cooled 6 melts of about 102 atoms (starting temperature 2800 to 3200 K) at 62 to 71 K/ps, with its pressure corrected to DFT's, to 45% of their starting temperature, and then to 300 K in a few ps. VASP, in r²SCAN+rVV10 without spin, then relaxed each glass's atoms and volume at 0 K. Springs kept the hot anions from pairing. So fast a quench leaves more disorder than a real glass has, and the composition may really crystallise or unmix.", "cell": "Number 4 of 6. One cell's values scatter about the glass's.", "atoms_in_the_cell": {"Al": 28, "O": 62, "Te": 5, "Ti": 5}, "structure": {"method": "A learned potential's quench, last relaxed in r²SCAN+rVV10 by our DFT code.", "cubic_cell_side_angstrom": 10.73, "positions_angstrom": {"Al": [[4.84, 3.57, 5.79], [7.19, 7.26, 1.87], [5.34, 4.89, 8.64], [9.47, 4.92, 7.09], [5.82, 8.26, 4.71], [5.07, 0.51, 4.44], [1.5, 9.63, 8.43], [10.51, 5.2, 0.22], [6.89, 4.33, 0.93], [9.72, 2.8, 9.21], [1.53, 4.43, 3.02], [8.11, 5.93, 9.85], [0.76, 6.69, 5.67], [10.45, 6.96, 2.61], [3.22, 6.05, 4.76], [8.8, 8.0, 4.39], [7.36, 1.34, 0.07], [1.77, 4.18, 6.39], [7.19, 9.01, 10.02], [0.07, 2.17, 6.29], [2.99, 0.99, 6.22], [3.07, 9.07, 5.72], [10.01, 0.17, 3.92], [7.52, 3.71, 4.87], [5.08, 8.0, 7.86], [7.26, 6.42, 6.74], [5.1, 5.22, 3.12], [5.98, 9.96, 1.87]], "O": [[4.69, 8.48, 6.19], [7.96, 4.91, 6.13], [6.51, 4.93, 9.95], [9.9, 6.53, 9.88], [8.98, 4.28, 8.64], [2.18, 10.13, 6.83], [7.17, 10.36, 0.57], [1.41, 5.26, 4.72], [0.48, 8.01, 1.43], [8.08, 6.84, 8.24], [3.67, 4.88, 9.14], [0.58, 10.08, 3.19], [5.69, 6.26, 7.5], [8.88, 9.17, 9.45], [2.31, 7.59, 5.21], [1.55, 5.41, 10.28], [1.7, 5.93, 7.12], [6.46, 5.7, 2.1], [1.62, 3.55, 8.1], [8.83, 9.72, 4.49], [10.07, 6.62, 6.83], [6.09, 9.1, 8.7], [6.28, 10.15, 5.09], [10.6, 3.91, 6.27], [0.32, 5.42, 2.01], [10.45, 7.34, 4.36], [1.08, 7.91, 8.87], [5.44, 0.62, 2.76], [9.18, 1.12, 2.71], [8.1, 0.07, 7.35], [0.13, 3.45, 10.4], [7.33, 7.46, 0.14], [3.89, 1.53, 0.5], [3.51, 4.63, 5.93], [8.54, 3.89, 3.51], [5.06, 3.83, 1.71], [5.84, 4.19, 4.48], [2.25, 3.42, 1.62], [7.37, 7.54, 5.37], [9.85, 1.07, 5.37], [4.51, 1.9, 5.42], [4.86, 6.73, 4.25], [8.65, 5.02, 0.61], [10.45, 9.38, 7.51], [0.52, 10.62, 9.57], [6.0, 1.68, 9.67], [6.36, 8.54, 2.89], [7.31, 2.07, 5.46], [3.3, 5.09, 3.23], [2.2, 10.12, 1.24], [1.8, 2.25, 5.92], [7.39, 2.67, 1.16], [8.82, 1.4, 9.86], [4.83, 9.31, 0.73], [8.72, 7.39, 2.7], [0.41, 3.03, 3.45], [3.81, 1.35, 7.86], [3.67, 7.48, 8.67], [5.57, 3.46, 7.48], [10.28, 1.74, 7.9], [3.05, 9.9, 9.27], [3.5, 10.51, 4.81]], "Te": [[3.82, 2.46, 2.12], [2.21, 3.61, 9.84], [9.6, 2.92, 2.31], [5.67, 1.45, 7.87], [0.38, 9.86, 1.31]], "Ti": [[2.28, 6.46, 8.77], [7.93, 0.34, 5.66], [3.59, 10.4, 0.09], [9.68, 10.73, 8.6], [9.86, 7.78, 8.46]]}}, "density": {"method": "The volume that VASP's r²SCAN+rVV10 gave after the learned potential's quench.", "known_error": "It was 4% from the measured density (root mean square) in 45 oxide glasses and dense films.", "g_per_cm3": 3.53}, "thermal_conductivity": {"method": "Calculated by the harmonic theory of Allen and Feldman, in r²SCAN+rVV10 without spin, by our plane-wave PAW DFT code. That relaxed the cell's atoms again at its volume, to 0.003 eV/Å, and found its force constants by perturbation theory, at 500 eV and Γ. They were interpolated to 4×4×4 wavevectors, with the long-ranged forces of the Born charges. A mode's diffusivity sums its couplings to the others by the heat flux, and we gave that sum's delta function a Gaussian's standard deviation of 1.4 meV, which is four spacings of the lower half of the modes. The modes have Bose–Einstein statistics, and the structure is frozen at every temperature. Anharmonicity, the long free paths of sound waves, any electrons' heat and a film's interfaces are left out.", "known_error": "It usually reads low, and it failed its check on films. For about 55 bulk oxide glasses at room temperature, it gave a median 0.8 of the measured value, and 0.65 to 1.1 for eight in ten. About a quarter of those were measured as diffusivities, which we multiplied by our own heat capacities. For 19 oxide and nitride films the median was 0.8 too, but that range was 0.5 to 1.6, and it predicted the changes between one laboratory's films no better than assuming none. In–Zn and In–Ga–Zn oxides read 0.45 to 0.75, and no oxide of Hf or Zr could be checked. Other temperatures are nearly unchecked, and the cold values can be much lower still, as Si₃N₄'s was at 100 K.", "at_300_k_w_per_m_k": 1.06, "along_x_y_and_z_at_300_k_w_per_m_k": [1.16, 1.09, 0.93], "by_temperature_w_per_m_k": {"100 K": 0.428, "150 K": 0.658, "200 K": 0.834, "250 K": 0.965, "300 K": 1.06, "400 K": 1.19, "500 K": 1.26, "600 K": 1.31}}, "dielectric_response": {"method": "Perturbation theory in r²SCAN+rVV10 by our DFT code, on a shifted 2×2×2 mesh, with the ions' part from the harmonic modes at Γ. One soft mode can dominate that part in a cell.", "known_error": "These weren't themselves checked against measurements. In 356 oxide cells both constants were a median 2% above those of a method in VASP, whose static constant erred by about 25% against measured oxides. That one was 1.6 to 1.8 times too high for five of nine films with much La or Zr, and only 0.4 to 0.6 of the four highest measured constants, those of Nb₂O₅, SrTa₂O₆, LaLuO₃ and a bismuth borate.", "electronic_dielectric_constant": 3.2, "static_dielectric_constant": 9.02, "mean_born_charges_e": {"Al": 2.88, "O": -1.93, "Te": 3.63, "Ti": 4.16}}, "run_times": ["r²SCAN+rVV10 relaxation, perturbation theory with a field and Allen–Feldman sums in our DFT code (100 atoms): 500 s on 16 vCPUs (AMD EPYC)."]}